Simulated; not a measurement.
{"material": "amorphous Si₆₆H₃₄ at 2.218 g/cm³", "nominal_atomic_percent": {"H": 34.0, "Si": 66.0}, "how_its_cells_were_made": "Learned potentials (NEPs) cooled 6 melts of about 130 atoms (starting temperature 1800 to 2100 K) at 4 to 300 K/ps, at the stated density. Of several coolings of each, the amorphous one of lowest energy was annealed by the learned potential PET-MAD. The amorphous ones were 5 from NEP89 and 1 from the NEP fitted to PBEsol. VASP, in r²SCAN+rVV10 without spin, then relaxed each glass's atoms at 0 K. Springs hindered gas molecules from forming while it was hot. The density is an input. So fast a quench leaves far more dangling bonds than a real film has, and the composition may really crystallise or unmix.", "cell": "Number 2 of 6. One cell's values scatter about the glass's.", "atoms_in_the_cell": {"H": 44, "Si": 85}, "structure": {"method": "A learned potential's quench, last relaxed in r²SCAN+rVV10 by our DFT code.", "cubic_cell_side_angstrom": 12.21, "positions_angstrom": {"H": [[1.76, 9.81, 9.09], [3.52, 9.79, 10.46], [11.93, 11.43, 7.57], [7.3, 7.99, 5.19], [9.19, 9.45, 0.72], [7.25, 10.32, 11.93], [7.7, 11.23, 7.97], [10.8, 5.82, 0.81], [3.78, 9.12, 6.42], [3.22, 8.7, 4.16], [5.21, 11.53, 11.1], [6.19, 2.78, 8.45], [6.58, 1.14, 11.21], [11.99, 9.95, 2.42], [6.99, 4.65, 7.22], [1.69, 10.2, 11.15], [4.97, 5.61, 6.68], [9.81, 2.68, 3.83], [4.11, 7.42, 7.85], [5.68, 11.97, 8.98], [4.17, 10.22, 8.34], [8.78, 5.56, 7.3], [7.72, 1.42, 1.02], [7.78, 5.64, 5.56], [11.54, 0.64, 8.82], [5.32, 2.6, 9.93], [7.58, 9.18, 7.09], [7.43, 8.1, 1.77], [8.7, 0.92, 2.9], [5.51, 6.28, 9.0], [1.59, 12.19, 8.49], [6.64, 1.0, 6.49], [5.51, 4.86, 4.6], [6.0, 7.66, 7.09], [4.89, 4.51, 8.63], [8.54, 7.34, 6.15], [6.78, 5.85, 10.9], [9.11, 8.35, 10.81], [7.64, 10.34, 2.05], [3.5, 0.56, 9.97], [7.3, 3.78, 0.08], [7.29, 8.26, 11.05], [0.3, 11.23, 10.0], [7.72, 2.98, 5.62]], "Si": [[7.91, 1.81, 6.52], [9.47, 7.19, 3.17], [9.78, 1.17, 11.43], [10.72, 3.62, 8.61], [12.01, 7.27, 9.64], [1.32, 8.54, 8.44], [0.96, 7.13, 4.92], [4.74, 6.0, 5.17], [4.33, 11.59, 4.48], [3.69, 6.81, 10.99], [6.42, 7.3, 8.46], [0.87, 1.29, 4.0], [5.44, 2.52, 3.93], [4.7, 3.37, 11.03], [11.85, 7.09, 3.04], [2.25, 11.08, 12.2], [1.06, 11.05, 5.43], [2.52, 3.64, 10.22], [9.75, 0.61, 5.94], [3.49, 5.11, 2.22], [7.71, 2.51, 8.73], [0.1, 4.82, 3.21], [3.97, 0.52, 6.49], [6.43, 8.97, 10.06], [9.38, 6.3, 0.97], [10.86, 2.7, 6.43], [6.26, 0.34, 3.66], [10.97, 11.81, 0.39], [2.54, 5.52, 4.39], [1.0, 2.17, 10.98], [8.56, 5.32, 4.33], [8.45, 6.24, 8.58], [6.09, 7.66, 2.23], [10.64, 4.35, 4.81], [4.46, 8.94, 11.22], [9.71, 8.29, 12.16], [0.88, 0.61, 0.48], [0.0, 5.33, 8.37], [5.64, 4.1, 7.43], [12.17, 3.76, 1.13], [3.6, 2.78, 2.35], [7.96, 11.27, 4.76], [4.27, 9.34, 5.03], [3.0, 6.95, 8.72], [5.75, 5.44, 1.69], [7.7, 10.88, 9.53], [1.06, 7.95, 1.37], [10.49, 11.12, 7.31], [11.36, 12.07, 4.38], [11.31, 1.75, 9.78], [6.44, 0.73, 1.36], [0.76, 8.96, 6.22], [1.36, 2.21, 2.05], [5.97, 7.87, 4.55], [0.7, 4.81, 11.37], [9.99, 7.91, 8.8], [4.73, 9.34, 1.29], [11.97, 8.37, 11.69], [3.95, 0.09, 11.32], [2.26, 11.58, 3.55], [2.5, 9.85, 1.91], [11.58, 5.98, 6.19], [11.54, 10.45, 10.82], [4.5, 2.71, 6.02], [8.65, 4.38, 12.05], [10.78, 10.84, 2.5], [10.07, 2.85, 0.75], [0.91, 2.26, 6.12], [5.09, 11.26, 7.81], [5.5, 5.47, 11.57], [10.72, 9.49, 5.66], [8.9, 2.38, 2.67], [2.23, 6.1, 0.47], [2.51, 3.9, 6.07], [7.12, 3.95, 3.02], [6.62, 10.71, 1.02], [1.76, 0.34, 7.06], [7.75, 0.83, 10.35], [9.29, 9.56, 3.75], [2.23, 4.8, 8.21], [9.96, 7.59, 6.53], [6.92, 10.41, 6.6], [9.83, 10.14, 9.29], [8.79, 4.32, 9.72], [4.6, 1.83, 0.51]]}}, "density": {"method": "It's an input.", "g_per_cm3": 2.22}, "pressure": {"method": "The static pressure at that density, in r²SCAN+rVV10 by our DFT code.", "known_error": "It was within 1.5 GPa of VASP's in 19 films. It depends on the quench, and isn't a prediction of a deposited film's stress.", "gpa": 6.0}, "thermal_conductivity": {"method": "Calculated by the harmonic theory of Allen and Feldman, in r²SCAN+rVV10 without spin, by our plane-wave PAW DFT code. That relaxed the cell's atoms again at its volume, to 0.003 eV/Å, and found its force constants by perturbation theory, at 500 eV and the k-point (¼, ¼, ¼). They were interpolated to 4×4×4 wavevectors, with the long-ranged forces of the Born charges. A mode's diffusivity sums its couplings to the others by the heat flux, and we gave that sum's delta function a Gaussian's standard deviation of 1.2 meV, which is four spacings of the lower half of the modes. The modes have Bose–Einstein statistics, and the structure is frozen at every temperature. Anharmonicity, the long free paths of sound waves, any electrons' heat and a film's interfaces are left out.", "known_error": "It failed its check, and can read far too low. For 17 films of silicon nitride, silicon and carbon at room temperature, it gave a median 0.7 of the measured value, and 0.4 to 1.0 for eight in ten. It told them apart no better than one constant does. Hydrogenated silicon came out at a third of the measured value, and a bulk diamond-like carbon at under a tenth. Three carbon films read 0.8 to 1.5 at room temperature, and 0.4 to 0.9 at 100 K.", "cautions": ["Some of these results are doubtful; see the notes after them."], "at_300_k_w_per_m_k": 0.572, "along_x_y_and_z_at_300_k_w_per_m_k": [0.518, 0.623, 0.576], "by_temperature_w_per_m_k": {"100 K": 0.352, "150 K": 0.448, "200 K": 0.508, "250 K": 0.546, "300 K": 0.572, "400 K": 0.602, "500 K": 0.618, "600 K": 0.628}, "notes_on_the_results": {"cautions": ["In this cell, halving or doubling the Gaussian changes the value at 100 K by 11%."]}}, "dielectric_response": {"method": "Perturbation theory in r²SCAN+rVV10 by our DFT code, on a shifted 2×2×2 mesh, with the ions' part from the harmonic modes at Γ. One soft mode can dominate that part in a cell.", "known_error": "These weren't checked against measurements, and defect levels in a quenched cell's gap can inflate them. In 16 cells the electronic constant was a median 7% above that of a method in VASP, and the static one 11%.", "electronic_dielectric_constant": 14.2, "static_dielectric_constant": 18.3, "mean_born_charges_e": {"H": -0.7, "Si": 0.36}}, "run_times": ["r²SCAN+rVV10 relaxation, perturbation theory with a field and Allen–Feldman sums in our DFT code (129 atoms): 1,733 s on 16 vCPUs (AMD EPYC)."]}